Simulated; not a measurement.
{"formula": "Sc3Ir2PdAl3", "space_group": "P-62m", "property": "Mössbauer parameters", "of": {"nucleus": "193Ir"}, "method": {"name": "r²SCAN", "program": "dft", "known_error": "These runs use's own PAW data, which differ from the ground state's."}, "notes": ["Spin–orbit coupling is left out, which can move the gradients at and beside Ir. In our tests it moved some heavy elements' by next to nothing, and Bi's in Bi₂Se₃ by over half."], "values": {"sites": {"Ir": {"isomer_shift_mm_per_s": 1.99, "quadrupole_splitting_mm_per_s": 4.07, "Vzz_1e21_V_per_m2": 26.4, "asymmetry": 0, "Vzz_axis": "along c"}}}, "structure": {"cell": {"a": 6.827, "c": 3.828}, "sites": [["Sc", "3f", 0.4153, 0, 0], ["Ir", "2d", "1/3", "2/3", 0.5], ["Pd", "1a", 0, 0, 0], ["Al", "3g", 0.7485, 0, 0.5]], "relaxed_in": "r²SCAN", "starting_structure": "a calculated one from the Open Quantum Materials Database"}, "ground_state": {"method": "r²SCAN", "program": "dft", "energy_above_hull_meV_per_atom": 81, "magnetic_order": "none"}, "notes_on_the_results": {"notes": ["The parameters are for atoms at rest. Velocities are for the γ ray of 73 keV. The splitting has the sign of eQVzz, for the ground level's tabulated quadrupole moment Q of +751 mb (Stone, IAEA, INDC(NDS)-0833, 2021).", "By Löwdin's projections in the DFT code, Ir's d orbitals hold 8.23 electrons, and dxy + dx²−y² − (dxz + dyz)/2 − dz² is −0.07, with z along the axis of Vzz. These counts move charge from anions to cations, so they compare only between sites with like neighbours, and to about 0.03 electron. A positive imbalance makes Vzz more positive, but uneven p orbitals, which aren't counted, often outweigh it.", "The isomer shift is against Ir metal, from the density at the nucleus by a straight line that is fitted to the measured shifts of 7 sites. So few sites make the known error itself unsure, and five of them are complex ions, which we calculated in salts of our own choice."]}, "run_times": {"this_property": ["r²SCAN single point with electric field gradients (9 atoms, 3,024 k-points): 1.7 min on 4 vCPUs (Intel Xeon).", "r²SCAN single point with electric field gradients on a coarser k-mesh as a check (9 atoms, 1,700 k-points): 40 s on 4 vCPUs (Intel Xeon).", "r²SCAN single point (9 atoms, 637 k-points): 20 s on 4 vCPUs (AMD EPYC).", "Together these used 11 vCPU-minutes."]}}